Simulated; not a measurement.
{"formula": "Ta6Cr3Fe3C2", "space_group": "Imm2", "property": "orbital make-up of the electronic states", "method": {"name": "r²SCAN, with Löwdin's projections of the states", "program": "our DFT code", "known_error": "In our tests on 61 crystals, our DFT code and VASP agreed within 0.05 eV on a centre and 1 point on a share nine times in ten, but another choice of orbitals often changes a share by 10 to 60% of itself, and typically moves a centre by 0.1 eV, or by 0.3 for an early metal's d and 0.7 for a metal's p."}, "notes": ["Our DFT code projects the states on free atoms' orbitals, made orthogonal by Löwdin's method, and our own script averages over energy, so counts and shares are approximate.", "A shell's centre is the mean energy of the middle 80% of its filled states, over all its element's atoms, and its marks are the means around their 10% and 90% points. Its count includes its share of the bonds, so a formally empty shell has one too.", "Energies are from the Fermi level, and states are counted down to −12 eV, or −17 for Ta 5d, Cr 3d and C 2p. A shell may have gaps between its marks, so its centre is a mean and needn't be a level. Weight in a distant band can pull a mark far out, and the centre too.", "Densities of states are of both spins, and are converged to about 5%, except beside narrow peaks and in dips. Those at the Fermi level are averaged over about 0.1 eV, so beside a steep edge they take in its tail.", "The rest of the states lies in shells that aren't named, such as most elements' outer s, or in no orbital, as between the atoms. Most metals' empty p shells aren't projected on, so their neighbours' counts and shares take in part of that weight.", "These states are calculated without spin–orbit coupling, which would split Ta 5d.", "The remaining notes are on the crystal's structure and ground state.", "r²SCAN puts the magnetic metals Cr, Fe and Co too low in energy beside many of their compounds, so one that has been made can seem unstable, most of all where that element is among its competing phases.", "r²SCAN can give a metal moments that are too large, or that the real one lacks, and can choose the wrong order."], "structure": {"cell": {"a": 8.064, "b": 8.095, "c": 11.437}, "sites": [["Ta", "2a", 0, 0, 0], ["Ta", "2a", 0, 0, 0.3875], ["Ta", "2b", 0, 0.5, 0.1362], ["Ta", "2b", 0, 0.5, 0.7517], ["Ta", "8e", 0.1934, 0.1935, 0.1946], ["Ta", "8e", 0.1914, 0.3077, 0.9438], ["Cr", "4c", 0.2464, 0, 0.8204], ["Cr", "4d", 0, 0.1558, 0.7701], ["Cr", "4d", 0, 0.2527, 0.5689], ["Fe", "4c", 0.159, 0, 0.6132], ["Fe", "4c", 0.3411, 0, 0.0233], ["Fe", "4d", 0, 0.3429, 0.3652], ["C", "4c", 0.2499, 0, 0.3192], ["C", "4d", 0, 0.2505, 0.0692]], "relaxed_in": "r²SCAN", "starting_structure": "a calculated one from the Materials Project"}, "values": {"filled_shells": {"Ta 5d": {"electrons_per_atom": 3.9, "centre_eV": -2.79, "lower_mark_eV": -6.5, "upper_mark_eV": -0.7}, "Cr 3d": {"electrons_per_atom": 5.2, "centre_eV": -1.93, "lower_mark_eV": -3.9, "upper_mark_eV": -0.5}, "Fe 3d": {"electrons_per_atom": 6.7, "centre_eV": -2.67, "lower_mark_eV": -4.3, "upper_mark_eV": -0.8}, "C 2p": {"electrons_per_atom": 3.3, "centre_eV": -4.67, "lower_mark_eV": -6.6, "upper_mark_eV": -2.2}}, "states_at_the_fermi_level_per_eV_per_atom": 0.37, "mean_states_per_eV_per_atom_in_ranges_from_the_fermi_level": {"−1.5 to 0 eV": 0.92, "−0.3 to 0 eV": 0.54, "0 to 0.3 eV": 0.46, "0 to 1.5 eV": 0.77}, "shares_at_the_fermi_level_percent": {"Ta 5d": 42, "Cr 3d": 32, "Fe 3d": 15, "C 2p": 2, "the rest": 8}, "states_at_the_fermi_level_per_eV_per_atom_of_its_element": {"Ta 5d": 0.36, "Cr 3d": 0.56, "Fe 3d": 0.27, "C 2p": 0.048}}, "ground_state": {"method": "r²SCAN", "program": "our DFT code", "energy_above_hull_meV_per_atom": 81, "magnetic_order": "ferromagnetic"}, "notes_on_the_results": {"notes": ["Within 1.5 eV of the Fermi level the density of states, per eV and atom and averaged over about 0.1 eV, is highest (1.41) at −1.40 eV. Within 1.5 eV of the Fermi level it is lowest (0.36) at +0.05 eV."]}, "run_times": {"this_property": ["Our DFT code, r²SCAN single point with density of states (28 atoms, 6×6×6 k-mesh, 12×12×12 k-mesh for the density of states, spin-polarised): 31 min on 16 vCPUs (Intel Xeon)."]}}